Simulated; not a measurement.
{"formula": "Cs2Zn2O3", "space_group": "C2/m", "property": "electric field gradients and quadrupole couplings", "method": {"name": "r²SCAN", "program": "dft", "known_error": "In our tests on 74 crystals, 83 quadrupole couplings of various elements lay typically 10% from the measured ones, and within 25% four times in five, though small ones can be far off."}, "notes": ["The gradients are for atoms at rest. Vzz is the tensor's principal value of largest size. A coupling is the size of eQVzz/h, for the isotope's tabulated quadrupole moment Q (Stone, IAEA, INDC(NDS)-0833, 2021). A site's number counts its element's sites in the structure's order.", "The remaining notes are on the crystal's structure and ground state.", "The gap of an oxide of Zn, Cd, In or tetravalent Sn in r²SCAN is often half the real one."], "caution": "The crystal's structure or ground state is in some doubt; see the notes after the results.", "structure": {"cell": {"a": 11.292, "b": 3.566, "c": 7.732, "beta": 123.09}, "sites": [["Cs", "4i", 0.4342, 0, 0.6681], ["Zn", "4i", 0.1915, 0, 0.0712], ["O", "2a", 0, 0, 0], ["O", "4i", 0.2099, 0, 0.8183]], "relaxed_in": "r²SCAN", "starting_structure": "a calculated one from the Alexandria database"}, "values": {"sites": {"Cs": {"Vzz_1e21_V_per_m2": -10.4, "asymmetry": 0.31, "isotope": "133Cs", "quadrupole_coupling_size_MHz": 0.864, "highest_NQR_line_MHz": 0.183}, "Zn": {"Vzz_1e21_V_per_m2": 6.19, "asymmetry": 0.26, "Vzz_axis": "at 82° to its shortest bond (to O)", "isotope": "67Zn", "quadrupole_coupling_size_MHz": 18.3, "highest_NQR_line_MHz": 5.41}, "O1": {"Vzz_1e21_V_per_m2": 10.4, "asymmetry": 0.23, "isotope": "17O", "quadrupole_coupling_size_MHz": 6.42, "highest_NQR_line_MHz": 1.91}, "O2": {"Vzz_1e21_V_per_m2": 4.84, "asymmetry": 0.7, "isotope": "17O", "quadrupole_coupling_size_MHz": 3.0, "highest_NQR_line_MHz": 0.832}}}, "ground_state": {"method": "r²SCAN", "program": "dft", "energy_above_hull_meV_per_atom": 21, "magnetic_order": "none"}, "notes_on_the_results": {"notes": ["The remaining notes are on the crystal's structure and ground state.", "Learned potentials relaxed some other structures of this formula and put them higher, and DFT didn't calculate them, so one may still be lower."]}, "run_times": {"this_property": ["r²SCAN single point with electric field gradients (7 atoms, 300 k-points): 18 s on 4 vCPUs (Intel Xeon)."]}}